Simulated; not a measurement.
{"formula": "Sc5P4S", "space_group": "I4/m", "property": "Bader charges", "method": {"name": "r²SCAN, with Bader's analysis of the density", "program": "our DFT code", "known_error": "In our tests on over 100 crystals, our DFT code's and VASP's mean charges of an element differed by 0.01 e in the median, and by about 0.3 e at most, in perchlorates, where our DFT code's match a calculation with all the electrons."}, "notes": ["A Bader charge is not an oxidation state: in a salt it's usually smaller, and in an alloy it also counts how the atoms share the space.", "Our own script averages the atoms' charges, and gives any maximum of the density on a bond between two like atoms of a non-metal or metalloid to those atoms.", "Electrons between the atoms, as in an electride, count as an atom's unless the density has a maximum there."], "structure": {"cell": {"a": 8.378, "c": 5.292}, "sites": [["Sc", "2a", 0, 0, 0], ["Sc", "8h", 0.1961, 0.3983, 0], ["P", "8h", 0.1008, 0.7013, 0], ["S", "2b", 0, 0, 0.5]], "relaxed_in": "r²SCAN", "starting_structure": "a calculated one from the Alexandria database"}, "values": {"mean_charges_e": {"Sc": 1.71, "P": -1.77, "S": -1.46}, "mean_basin_volumes_Å3": {"Sc": 10.5, "P": 27.0, "S": 25.1}}, "ground_state": {"method": "r²SCAN", "program": "our DFT code", "energy_above_hull_meV_per_atom": 0, "magnetic_order": "none"}, "run_times": {"this_property": ["Our DFT code, r²SCAN single point with Bader charges (10 atoms, 500 k-points): 19 s on 4 vCPUs (AMD EPYC)."]}}